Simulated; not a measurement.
{"formula": "CaAcAl3O7", "space_group": "P2_1", "property": "relaxed structure and formation energy", "method": {"name": "r²SCAN", "program": "dft", "known_error": "On oxides and halides in our tests, it missed measured formation enthalpies by 0.07 eV per atom and volumes by 1% on average."}, "notes": ["A learned potential took the relaxation's first steps, and DFT finished it. No distortion of lower symmetry was looked for, except any that an order of spins or orbitals brings, so the crystal may be unstable against one.", "The values with spin–orbit coupling rest on a further run, with no atom moved. All the others leave it out.", "The hull is built from a list of measured and predicted phases of these elements, in the same method. Most of those were relaxed by a learned potential and then loosely by DFT, which in a few left the potential's cell as it was.", "A label such as Al1 counts that element's sites, in the structure's order.", "The formation energy is relative to fcc Ca, fcc Al, fcc Ac and O₂ molecules.", "Actinium has no stable isotope, so this crystal is radioactive.", "The gap in r²SCAN is typically 20 to 30% too narrow, by our tests."], "structure": {"cell": {"a": 5.225, "b": 7.884, "c": 7.857, "beta": 90.77}, "sites": [["Ca", "2a", 0.0192, 0, 0.4167], ["Al", "2a", 0.4602, 0.4755, 0.8783], ["Al", "2a", 0.4641, 0.1889, 0.5935], ["Al", "2a", 0.4984, 0.8309, 0.7563], ["Ac", "2a", 0.0028, 0.6675, 0.0987], ["O", "2a", 0.2039, 0.6846, 0.3966], ["O", "2a", 0.2085, 0.9653, 0.1136], ["O", "2a", 0.3068, 0.6719, 0.846], ["O", "2a", 0.3119, 0.408, 0.0711], ["O", "2a", 0.3157, 0.2289, 0.3964], ["O", "2a", 0.316, -0.0001, 0.6694], ["O", "2a", 0.3232, 0.3435, 0.7248]], "relaxed_in": "r²SCAN", "before_relaxation": {"source": "a guess, made by putting other elements into another crystal's structure, and relaxing or resizing it with learned potentials", "space_group": "P2_1", "cell": {"a": 5.205, "b": 7.874, "c": 7.862, "beta": 90.89}, "sites": [["Ca", "2a", 0.0203, 0, 0.4208], ["Al", "2a", 0.4622, 0.4814, 0.8777], ["Al", "2a", 0.4648, 0.1949, 0.5934], ["Al", "2a", 0.4997, 0.8369, 0.7555], ["Ac", "2a", 0.0007, 0.6694, 0.0959], ["O", "2a", 0.2024, 0.6895, 0.3961], ["O", "2a", 0.2054, 0.9688, 0.1165], ["O", "2a", 0.3093, 0.6791, 0.8486], ["O", "2a", 0.3132, 0.416, 0.0713], ["O", "2a", 0.3142, 0.2337, 0.3961], ["O", "2a", 0.3165, 0.0048, 0.6673], ["O", "2a", 0.3226, 0.3486, 0.7254]]}}, "values": {"formation_energy_eV_per_atom": -3.436, "energy_above_hull_meV_per_atom": 3, "cohesive_energy_eV_per_atom": 6.46, "band_gap_eV": 4.75, "gap_is_direct": false, "least_direct_gap_eV": 4.85, "density_g_per_cm3": 4.72, "volume_Å3_per_atom": 13.48, "magnetic_order": "none", "formation_energy_with_spin_orbit_eV_per_atom": -3.435, "band_gap_with_spin_orbit_eV": 4.72, "least_direct_gap_with_spin_orbit_eV": 4.76, "dimensions_of_bonding": 3, "is_polar": true, "nearest_neighbours_Å": {"Al–O": 1.73, "Ca–O": 2.38, "Ac–O": 2.55}, "neighbours": {"Ca": "8 O at 2.38 to 3.14 Å and 1 Al at 3.08 Å", "Al1, Al2 and Al3": "4 O at 1.73 to 1.79 Å [AlO₄ tetrahedron, angles 100 to 120°]", "Ac": "8 O at 2.55 to 2.83 Å [distorted AcO₈ square antiprism]", "O1": "1 Al at 1.74 Å, 2 Ca at 2.38 and 2.67 Å and 1 Ac at 2.56 Å", "O2": "1 Al at 1.73 Å, 2 Ac at 2.55 and 2.58 Å and 1 Ca at 2.60 Å", "O3": "2 Al at 1.76 Å (115° apart), 1 Ac at 2.56 Å and 1 Ca at 2.98 Å", "O4": "2 Al at 1.78 and 1.79 Å (120° apart) and 2 Ac at 2.62 and 2.83 Å", "O5": "2 Al at 1.75 Å (116° apart) and 2 Ca at 2.38 and 3.14 Å", "O6 and O7": "2 Al at 1.74 to 1.79 Å (122 to 130° apart), 1 Ca at 2.43 to 2.50 Å and 1 Ac at 2.61 to 2.82 Å"}, "shortest_distances_of_other_pairs_Å": {"Al–Al": 2.97, "Al–Ac": 3.33, "Ca–Ac": 3.62}, "lowest_mixture_of_other_formulas": [{"formula": "CaAl2O4", "space_group": "P2_1/m", "share_of_atoms": 0.583, "formation_energy_eV_per_atom": -3.327, "structure_is_from": "the Materials Project"}, {"formula": "AcAlO3", "space_group": "Pm-3m", "share_of_atoms": 0.417, "formation_energy_eV_per_atom": -3.597, "structure_is_from": "the Materials Project"}], "energy_above_that_mixture_meV_per_atom": 3}, "notes_on_the_results": {"notes": ["Through its 8 O, Ca shares a face with 1 Ac, edges with 2 Ca, 3 Al and 2 Ac, and corners with 7 Al. Through its 4 O, Al1 shares edges with 1 Ca and 2 Ac, and corners with 1 Ca, 3 Al (Al–O–Al 115 to 130°) and 2 Ac. Through its 4 O, Al2 shares edges with 2 Ca and 1 Ac, and corners with 2 Ca, 3 Al (Al–O–Al 116 to 130°) and 1 Ac. Through its 4 O, Al3 shares corners with 4 Ca, 4 Al (Al–O–Al 115 to 122°) and 4 Ac. Through its 8 O, Ac shares a face with 1 Ca, edges with 2 Ca, 3 Al and 2 Ac, and corners with 7 Al.", "Another structure of this formula, one built by analogy with a form of CaLaAl₃O₇, in space group Cmm2, lies 2 meV per atom below the crystal, which counts as a tie, and has nearly the same volume.", "The relaxed crystal is itself among the listed phases, one built by analogy with a form of CaLaAl₃O₇.", "No moments survive from a start with parallel spins.", "The band gap is indirect, from the zone-boundary point k = (0.5, 0, −0.5) to Γ. The least direct gap lies at Γ. Here k is in the reciprocal axes of the conventional cell."]}, "run_times": {"relaxation_and_ground_state": ["The learned potential PET-MAD, first guess at the structure, which DFT may not use (24 atoms): 12 s on 4 vCPUs (AMD EPYC).", "r²SCAN single point, 2 runs (24 atoms): 13 s (126 k-points) and 16 s (36 k-points, spin-polarised) on 16 vCPUs (AMD EPYC).", "r²SCAN single point (24 atoms, 24 k-points): 44 s on 4 vCPUs (Intel Xeon).", "r²SCAN relaxation (24 atoms, 36 k-points, 7 steps): 52 s on 16 vCPUs (AMD EPYC).", "r²SCAN single point with band energies (24 atoms, 24 k-points, bands at 74 k-points): 18 s on 16 vCPUs (AMD EPYC).", "r²SCAN single point with band energies (24 atoms, 24 k-points, bands at 20 k-points): 74 s on 4 vCPUs (Intel Xeon).", "r²SCAN+SOC single point with band energies (24 atoms, 24 k-points, bands at 13 k-points): 91 s on 16 vCPUs (Intel Xeon).", "Together these used 59 vCPU-minutes."]}}